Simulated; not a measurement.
{"formula": "Na2Cd(SO4)2", "space_group": "C2/c", "property": "effective masses", "method": {"name": "r²SCAN without spin–orbit coupling or phonons, as the bare bands' conductivity masses, averaged over each edge's carriers at 300 K", "program": "The DFT code and BoltzTraP2 26.3.1", "known_error": "We have no test on bands as narrow as its holes', whose masses depend strongly on the functional, and whose real carriers often hop as small polarons, while in our tests the electrons' masses of 12 semiconductors were 8% off HSE06's."}, "notes": ["A carrier's mass is the harmonic mean over directions.", "The distance to the next band is the least at one k-point, among the states within 0.1 eV of the edge.", "Coordinates of k are in the reciprocal axes of the conventional cell.", "The remaining notes are on the crystal's structure and ground state.", "The gap in r²SCAN is typically 20 to 30% too narrow, by our tests."], "structure": {"cell": {"a": 10.005, "b": 8.211, "c": 8.606, "beta": 113.86}, "sites": [["Na", "8f", 0.1379, 0.0551, 0.436], ["Cd", "4e", 0, 0.5657, 0.25], ["S", "8f", 0.1895, 0.2866, 0.1883], ["O", "8f", 0.1157, 0.1283, 0.1336], ["O", "8f", 0.1363, 0.4106, 0.0524], ["O", "8f", 0.1497, 0.2288, 0.7527], ["O", "8f", 0.1587, 0.3461, 0.3348]], "relaxed_in": "r²SCAN", "starting_structure": "a measured one from the Crystallography Open Database"}, "values": {"electron_mass_mₑ": 0.58, "electron_masses_by_direction_mₑ": {"at 6° from the normal to the bc plane": 0.47, "across that direction": 0.65}, "electron_density_of_states_mass_mₑ": 0.57, "effective_density_of_conduction_states_at_300_K_per_cm3": 1.1e+19, "conduction_bottom_at": "Γ", "distance_to_the_next_conduction_band_eV": 1.29, "hole_mass_mₑ": 3.4, "hole_masses_by_direction_mₑ": {"at 9° from [10−1]": 2.2, "at 18° from [101]": 3.2, "along b": 7.9}, "hole_density_of_states_mass_mₑ": 5.4, "effective_density_of_valence_states_at_300_K_per_cm3": 3.2e+20, "valence_top_at": "near k = (0.75, 0, −0.53)", "distance_to_the_next_valence_band_eV": 0.0}, "ground_state": {"method": "r²SCAN", "program": "dft", "energy_above_hull_meV_per_atom": 0, "magnetic_order": "none"}, "run_times": {"this_property": ["r²SCAN single point with band energies, 6 runs (26 atoms, 32 k-points): from 11 s (bands at 53 k-points) to 29 s (bands at 261 k-points) on 16 vCPUs (AMD EPYC), summing to 2.2 min.", "r²SCAN single point with band energies (26 atoms, 32 k-points, bands at 1 k-point): 12 s on 4 vCPUs (AMD EPYC).", "BoltzTraP2, band interpolation and Boltzmann transport (26 atoms, 8 bands, 614 irreducible k-points): 29 s on 4 vCPUs (AMD EPYC).", "Together these used 38 vCPU-minutes."]}}